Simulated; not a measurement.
{"formula": "Ca2Pd6Sn", "space_group": "C2/m", "property": "band gap", "method": {"name": "HSE06, without phonons or spin–orbit coupling", "program": "dft", "known_error": "In our tests HSE06 closed several narrow gaps, of up to 0.3 eV, and an optical one of 0.75 eV. A zero can also be false where the real crystal has a lower symmetry."}, "structure": {"cell": {"a": 9.824, "b": 5.687, "c": 6.342, "beta": 104.24}, "sites": [["Ca", "4i", 0.358, 0, 0.1623], ["Pd", "4i", 0.1182, 0, 0.6782], ["Pd", "8j", 0.1382, 0.2613, 0.322], ["Sn", "2a", 0, 0, 0]], "relaxed_in": "r²SCAN", "starting_structure": "a calculated one from the Alexandria database"}, "values": {"band_gap_eV": 0.0, "band_gap_with_spin_orbit_eV": null}, "ground_state": {"method": "r²SCAN", "program": "dft", "energy_above_hull_meV_per_atom": 38, "band_gap_eV": 0.0, "band_gap_with_spin_orbit_eV": 0.0, "magnetic_order": "none"}, "notes_on_the_results": {"notes": ["HSE06 with spin–orbit coupling wasn't run, since so plain a metal would have no gap with it either."]}, "run_times": {"this_property": ["HSE06 single point with band energies (9 atoms, 100 k-points, bands at 10 k-points): 33 s on 16 vCPUs (AMD EPYC)."]}}